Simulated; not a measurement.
{"reaction": "SeMe(OiPr) → SeMe + OiPr", "what": "Loss of OiPr from isopropoxo(methyl)selenium as a radical, in the gas", "ligands": {"Me": "methyl", "OiPr": "isopropoxo"}, "about": "Each species is calculated as one uncharged molecule in vacuum, in its lowest form found, whatever its form in a real solid, liquid or vapour. Molecules are chosen to fill series, and some have never been made.", "series": ["Loss of OiPr from MMe(OiPr) as a radical, in the gas", "Loss of X from SeMeX as a radical, in the gas", "Loss of OiPr from Se(OiPr)Z as a radical, in the gas"], "method": {"program": "The DFT code, in Gaussian basis sets, with all electrons and scalar relativity (X2C).", "structures": "Shapes, conformers and spins were searched with the learned potential OrbMol-v2. The lowest few of each spin were then relaxed in PBE0-D3(BJ), which also gave the harmonic vibrations. That used x2c-TZVPPall on C and H, and the energies' basis on other atoms.", "energies": "Single points on those structures, each with a search for lower electronic states, in x2c-TZVPPall (quadruple zeta from K on) with added diffuse functions, and with no counterpoise correction. Open shells are unrestricted, and so is a singlet where that lowers it. Each species has the spin that is lowest in ωB97M-V, which is the main method. ωB97M(2) is a double hybrid.", "CCSD(T)": "On restricted Hartree–Fock orbitals, in x2c-TZVPPall, plus MP2's change on going to x2c-QZVPPall with added diffuse functions. Hf to Hg instead have cc-pwCVTZ-PP and cc-pwCVQZ-PP, with core potentials. The valence is correlated, with any shells just under it, and the rest is frozen. It isn't extrapolated to a complete basis.", "thermal_terms": "An ideal gas at 1 bar, of rigid rotors with PBE0-D3(BJ)'s unscaled harmonic vibrations. The entropy of modes under about 100 cm⁻¹ is damped by Grimme's formula. Only one conformer counts, so entropies and free energies of floppy molecules are rough. All the methods share these terms, and the spin–orbit shift.", "charges_and_bond_orders": "Intrinsic charges and spin populations come from the DFT code's own form of intrinsic atomic orbitals, and bond orders are Wiberg–Mayer indices in similar orbitals.", "spin_orbit_coupling": "Only degenerate radicals' first-order lowering is counted, from their PBE0 orbitals, or for a free atom from the DFT code's built-in PBE atom."}, "check_against_measurements": "This reaction counts as unchecked, as the check had too few cases like it. On 36 measured main-group bond enthalpies (nearly all to H, halogens or alkyls, and none of them to Ga or In), ωB97M-V is off by a mean of 10 kJ/mol (3.1%), and passes the marks that were set beforehand.", "check_of_the_search": "Of 139 random reactions that were searched again, with 2.5 times the effort and other random starts, 0 of 263 species and 2 of 32 saddles came out over 4 kJ/mol lower. The largest fall in a barrier was 41 kJ/mol (13%). The reaction enthalpies moved by a mean of 0.1 kJ/mol (0.04%). That leaves out 1 whose repeat hadn't ended.", "products_less_reactants": {"enthalpy_at_298_K_kJ_per_mol": {"ωB97M-V": 222.6, "PBE0-D3(BJ)": 215.9, "r²SCAN-D4": 210.8, "ωB97M(2)": 236.2, "CCSD(T)": 232.3}, "agreement": "The 5 values agree on its sign. They span 25 kJ/mol, or 11% of ωB97M-V's.", "its_parts_kJ_per_mol": {"ωB97M-V electronic energy": 246.1, "spin–orbit shift": -10.4, "PBE0-D3(BJ) zero-point energy": -14.8, "heating to 298 K": 1.6}, "PBE0-D3(BJ)_entropy_at_298_K_J_per_mol_K": 165, "ωB97M-V_Gibbs_energy_at_1_bar_kJ_per_mol": {"298 K": 173, "500 K": 138, "700 K": 103}, "D3(BJ)_dispersion's_part_of_PBE0's_value_kJ_per_mol": 10.4}, "the_broken_bond_in_PBE0-D3(BJ)": {"ligand": "OiPr", "distances_Å": {"Se–O": 1.795}, "bond_order": 0.87, "relaxed_force_constant_N_per_m": 343, "ligand's_intrinsic_charge_e": -0.34, "ligand's_Bader_charge_e": -0.49, "electronic_energy_to_part_the_unrelaxed_fragments_kJ_per_mol": 246, "their_relaxation_afterwards_kJ_per_mol": {"the rest": 0, "the ligand": -6}}, "ceilings_on_the_rate": {"method": "A rough ceiling, as no path was searched: the equilibrium constant, times the rate at which the two products would rejoin if every collision of hard spheres 5 Å across did so, and at most kT/h. A barrier to rejoining, a change of spin or the need to line up makes the real rate lower, perhaps by powers of ten. It's the forward rate alone, in the high-pressure limit, so a small molecule at a reactor's pressure can be far slower, and a surface far faster. The rates aren't checked against measurements, and an error of 10 kJ/mol changes one 8-fold at 300 °C. The methods share their entropies, whose error can be tenfold too, and isn't in the spread.", "200 °C": {"log10_of_the_rate_per_s": {"ωB97M-V": -6.0, "PBE0-D3(BJ)": -5.2, "r²SCAN-D4": -4.7, "ωB97M(2)": -7.5, "CCSD(T)": -7.0}, "spread_across_methods_in_powers_of_ten": 2.8, "in_ωB97M-V": {"set_by": "the products' parting", "ΔH_kJ_per_mol": 222, "log10_of_the_prefactor_of_exp(−ΔH/RT)_per_s": 18.5}}, "300 °C": {"log10_of_the_rate_per_s": {"ωB97M-V": -1.7, "PBE0-D3(BJ)": -1.1, "r²SCAN-D4": -0.6, "ωB97M(2)": -2.9, "CCSD(T)": -2.6}, "spread_across_methods_in_powers_of_ten": 2.3, "in_ωB97M-V": {"set_by": "the products' parting", "ΔH_kJ_per_mol": 221, "log10_of_the_prefactor_of_exp(−ΔH/RT)_per_s": 18.5}}, "400 °C": {"log10_of_the_rate_per_s": {"ωB97M-V": 1.4, "PBE0-D3(BJ)": 1.9, "r²SCAN-D4": 2.3, "ωB97M(2)": 0.3, "CCSD(T)": 0.6}, "spread_across_methods_in_powers_of_ten": 2.0, "in_ωB97M-V": {"set_by": "the products' parting", "ΔH_kJ_per_mol": 220, "log10_of_the_prefactor_of_exp(−ΔH/RT)_per_s": 18.4}}}, "species": [{"species": "SeMe(OiPr)", "name": "isopropoxo(methyl)selenium", "formula": "C4H10OSe", "spin": "singlet", "starts_relaxed": {"by the learned potential": 32, "by DFT, until clearly higher": 3}, "in_PBE0-D3(BJ)": {"bonds_to_the_centre": [{"ligand": "Me", "count": 1, "distances_Å": {"Se–C": 1.933}, "bond_order": 1.0, "relaxed_force_constant_N_per_m": 260, "ligand's_intrinsic_charge_e": -0.08}, {"ligand": "OiPr", "count": 1, "distances_Å": {"Se–O": 1.795}, "bond_order": 0.87, "relaxed_force_constant_N_per_m": 343, "ligand's_intrinsic_charge_e": -0.34}], "angles_degrees": {"C–Se–O": [97]}, "centre's_charge_e": {"intrinsic": 0.41, "Bader": 0.57}, "dipole_moment_D": 1.75, "highest_filled_level_eV": -6.19, "orbital_gap_eV": 5.58, "zero_point_energy_kJ_per_mol": 355.1, "entropy_at_298_K_J_per_mol_K": 388, "strongest_harmonic_infrared_bands_[cm⁻¹,km/mol]": [[969, 56], [1146, 64], [1396, 32], [3051, 31], [3132, 56]], "atoms_Å": "Se 0.000 0.000 0.000; C -0.278 0.390 -1.873; H -1.039 -0.264 -2.293; H -0.625 1.424 -1.919; H 0.662 0.293 -2.411; C -0.872 -2.988 1.202; C -0.384 -2.706 -0.202; C 0.268 -3.909 -0.845; O 0.611 -1.676 -0.200; H -1.310 -2.091 1.645; H -1.635 -3.769 1.196; H -0.042 -3.318 1.829; H -1.230 -2.378 -0.820; H -0.437 -4.740 -0.897; H 0.606 -3.671 -1.854; H 1.133 -4.227 -0.258"}}, {"species": "SeMe", "name": "methylselenium", "formula": "CH3Se", "spin": "doublet", "⟨S²⟩_in_ωB97M-V": 0.753, "starts_relaxed": {"by the learned potential": 16, "by DFT, until clearly higher": 3}, "in_PBE0-D3(BJ)": {"bonds_to_the_centre": [{"ligand": "Me", "count": 1, "distances_Å": {"Se–C": 1.932}, "bond_order": 1.06, "relaxed_force_constant_N_per_m": 264, "ligand's_intrinsic_charge_e": -0.04}], "centre's_charge_e": {"intrinsic": 0.04, "Bader": 0.06}, "centre's_intrinsic_spin_population": 0.99, "dipole_moment_D": 1.49, "highest_filled_level_eV": -6.3, "orbital_gap_eV": 2.54, "zero_point_energy_kJ_per_mol": 92.3, "entropy_at_298_K_J_per_mol_K": 254, "strongest_harmonic_infrared_bands_[cm⁻¹,km/mol]": [[520, 29], [1366, 6], [1459, 12], [3056, 5], [3144, 7]], "atoms_Å": "Se 0.000 0.000 0.000; C -0.362 -0.458 -1.841; H -1.317 -0.046 -2.160; H 0.434 0.002 -2.432; H -0.327 -1.535 -1.984"}}, {"species": "OiPr", "name": "isopropoxyl radical", "formula": "C3H7O", "smiles": "CC(C)[O]", "spin": "doublet", "⟨S²⟩_in_ωB97M-V": 0.754}], "run_times": ["search over shapes, conformers and spins, with the learned potential OrbMol-v2, 3 runs (5 to 16 atoms): 14 to 119 s each on 4 vCPUs (AMD EPYC).", "PBE0-D3(BJ) relaxations and vibrations, in the DFT code (16 atoms): 175 s on 8 vCPUs (AMD EPYC).", "single points in four functionals, with PBE0's charges and bond orders, in the DFT code (16 atoms): 91 s on 8 vCPUs (AMD EPYC).", "PBE0-D3(BJ) relaxations and vibrations, in the DFT code, 2 runs (5 to 11 atoms): 35 to 79 s each on 4 vCPUs (AMD EPYC).", "single points in four functionals, with PBE0's charges and bond orders, in the DFT code, 2 runs (5 to 11 atoms): 34 to 49 s each on 4 vCPUs (AMD EPYC).", "CCSD(T) in a triple-zeta basis, and MP2 in a quadruple-zeta one, in the DFT code (16 atoms): 139 s on 16 vCPUs (AMD EPYC).", "CCSD(T) in a triple-zeta basis, and MP2 in a quadruple-zeta one, in the DFT code (5 atoms): 53 s on 4 vCPUs (AMD EPYC).", "CCSD(T) in a triple-zeta basis, and MP2 in a quadruple-zeta one, in the DFT code (11 atoms): 95 s on 8 vCPUs (AMD EPYC).", "PBE0-D3(BJ) single points of the two unrelaxed fragments, in the DFT code (5 atoms): 17 s on 4 vCPUs (AMD EPYC)."]}